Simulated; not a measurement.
{"formula": "NbTe2", "space_group": "R3m", "property": "a calculation that gave no result", "of": {"calculation": "magnetocrystalline anisotropy", "settings": {"functional": "r2SCAN", "self-consistent": false}}, "method": {"name": "magnetocrystalline anisotropy, for the crystal as relaxed in r²SCAN+rVV10", "program": "dft"}, "notes": ["The remaining notes are on the crystal's structure and ground state.", "r²SCAN+rVV10 can give a metal moments that are too large, or that the real one lacks, and can choose the wrong order."], "caution": "The crystal's structure or ground state is in some doubt; see the notes after the results.", "structure": {"cell": {"a": 3.708, "c": 20.865}, "sites": [["Nb", "3a", 0, 0, 0], ["Te", "3a", 0, 0, 0.2464], ["Te", "3a", 0, 0, 0.4208]], "relaxed_in": "r²SCAN+rVV10", "starting_structure": "a calculated one from the Open Quantum Materials Database"}, "ground_state": {"method": "r²SCAN+rVV10", "program": "dft", "energy_above_hull_meV_per_atom": 0, "magnetic_order": "ferromagnetic", "kind_of_order_is_decided_in_this_method": false}, "notes_on_the_results": {"notes": ["The anisotropy is not settled, since the spins' response to spin–orbit coupling could not be solved.", "The remaining notes are on the crystal's structure and ground state.", "The magnetic order is undecided, since the lowest states are too close to rank with confidence."]}, "run_times": {"this_calculation": ["r²SCAN single point with force-theorem magnetic anisotropy, stopped by an error (3 atoms, 500 k-points, spin-polarised): 17 s on 16 vCPUs (AMD EPYC)."]}}